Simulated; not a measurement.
{"formula": "CeSnBr6", "space_group": "C2/m", "property": "effective masses", "method": {"name": "r²SCAN+rVV10 without spin–orbit coupling or phonons, as the bare bands' conductivity masses, averaged over each edge's carriers at 300 K", "program": "The DFT code and BoltzTraP2 26.3.1"}, "notes": ["A carrier's mass is the harmonic mean over directions.", "The distance to the next band is the least at one k-point, among the states within 0.1 eV of the edge.", "A density-of-states mass gives the effective density of states at 300 K, and can lie under the conductivity mass where a band isn't parabolic.", "Spin–orbit coupling on its heavy atoms can change the masses markedly.", "Values are capped at 50 mₑ. A heavier mass is only rough, and the interpolation's noise can make it far too light.", "Coordinates of k are in the reciprocal axes of the conventional cell.", "The remaining notes are on the crystal's structure and ground state.", "r²SCAN leaves the 4f electron of trivalent Ce at the Fermi level, which can make an insulator a metal. A partly filled 4f shell has several states in r²SCAN, and a calculation can end in one that is up to 0.1 eV per atom above the lowest."], "caution": "Some of these results are doubtful; see the notes after them.", "structure": {"cell": {"a": 7.108, "b": 11.539, "c": 7.077, "beta": 106.45}, "sites": [["Ce", "2a", 0, 0, 0], ["Sn", "2d", 0, 0.5, 0.5], ["Br", "4i", 0.2538, 0, 0.7659], ["Br", "8j", 0.2352, 0.166, 0.2468]], "relaxed_in": "r²SCAN+rVV10", "starting_structure": "a calculated one from the Alexandria database"}, "values": {"electron_mass_mₑ": "over 50", "electron_masses_by_direction_mₑ": {"at 6° from [10−1]": "over 50", "at 6° from [101]": "over 50", "along b": "over 50"}, "electron_mass_within_layers_mₑ": "over 50", "electron_density_of_states_mass_mₑ": 36, "effective_density_of_conduction_states_at_300_K_per_cm3": 5.5e+21, "conduction_bottom_at": "zone-boundary point k = (0.5, 0.5, −0.5)", "distance_to_the_next_conduction_band_eV": 0.11, "hole_mass_mₑ": 1.2, "hole_masses_by_direction_mₑ": {"along [101]": 0.67, "along [10−1]": 1.2, "along b": 8.0}, "hole_mass_within_layers_mₑ": 0.86, "hole_density_of_states_mass_mₑ": 2.5, "effective_density_of_valence_states_at_300_K_per_cm3": 1e+20, "valence_top_at": "zone-boundary point k = (0, 0, 0.5)", "distance_to_the_next_valence_band_eV": 0.95}, "ground_state": {"method": "r²SCAN+rVV10", "program": "dft", "energy_above_hull_meV_per_atom": 99, "magnetic_order": "none"}, "notes_on_the_results": {"notes": ["The conduction band comes within 0.02 eV of its bottom at the zone-boundary point k = (0, 0, 0.5) too.", "Electrons, whose edge lies at the zone-boundary point k = (0.5, 0.5, −0.5): 600 mₑ at 6° from [10−1], 1500 at 6° from [101] and 14000 along b, with a harmonic mean of 1200. Within the layers the mass runs from 600 mₑ at 6° from [10−1] to 1500 at 6° from [101], with a harmonic mean of 850. Their band comes within 0.02 eV of that edge at the zone-boundary point k = (0, 0, 0.5), where the gap counts as direct. Their density-of-states mass, with all bands and valleys, is 36.4 mₑ. At the edge's own wavevector, the next band lies 0.15 eV higher. Among the states within 0.1 eV of the edge, that vertical distance falls to about 0.11 eV.", "HSE06 puts a band edge in another valley, so the masses may differ from these.", "With spin–orbit coupling the conduction bottom is at Γ, so the electrons' masses may differ from these.", "The gap of these bands, 0.57 eV, is well under HSE06's with spin–orbit coupling, 1.15, so their edges may be other states than the real ones, or have other shapes.", "The conduction band may be cerium's 4f, which r²SCAN misplaces.", "The remaining notes are on the crystal's structure and ground state.", "At its size, the gap in r²SCAN+rVV10 is typically 20 to 40% too narrow, by our tests, and can be under half the real one.", "Its Ce comes out tetravalent, with no moment, which is doubtful in a compound without N, O, F or Cl: in our tests Ce was trivalent in all 30 such compounds that had a gap and a measured structure, though most of their formulas ask for that. So the real crystal, if it exists, may have moments on Ce, and then a narrower gap or none, whatever the method's usual error."], "on_the_method": {"known_error": "We have no test on bands as narrow as its electrons', whose masses depend strongly on the functional, and whose real carriers often hop as small polarons."}}, "run_times": {"this_property": ["r²SCAN+rVV10 single point with band energies, 5 runs (8 atoms, 84 k-points): from 6 s (bands at 60 k-points) to 33 s (bands at 261 k-points) on 16 vCPUs, summing to 99 s.", "r²SCAN+rVV10 single point with band energies (8 atoms, 84 k-points, bands at 2 k-points): 20 s on 4 vCPUs (Intel Xeon).", "BoltzTraP2, band interpolation and Boltzmann transport (8 atoms, 8 bands, 578 irreducible k-points): 7 s on 4 vCPUs (AMD EPYC).", "Together these used 28 vCPU-minutes."]}}